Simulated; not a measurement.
{"formula": "Na2InVBr6", "space_group": "P1", "property": "band gap", "method": {"name": "HSE06, without phonons or spin–orbit coupling", "program": "dft", "known_error": "In our tests on 44 magnetic insulators of 3d metals, HSE06 missed the measured gap, mostly an edge of absorption, by 0.7 eV on average, and was usually too wide."}, "notes": ["Whether the gap is direct is judged in the zone of the magnetic cell, which is twice as large as the crystal's primitive cell and folds its bands.", "HSE06 can hold up moments and open a false gap in a compound that is really a metal, as many with one d electron or a mixed valence are.", "HSE06 with spin–orbit coupling isn't set up here for magnets.", "Spin–orbit coupling, which is left out, may change this gap.", "The remaining notes are on the crystal's structure and ground state.", "r²SCAN+U+rVV10 can choose the wrong magnetic order, or give one to a crystal that really has none.", "With a U, an order of the d orbitals can distort a crystal far more than it really does."], "caution": "The crystal's structure or ground state is in some doubt; see the notes after the results.", "values": {"band_gap_eV": 1.36, "gap_type": "direct", "least_direct_gap_eV": 1.36, "band_gap_with_spin_orbit_eV": null, "sizes_of_the_largest_moments_within_atomic_spheres_μB": {"V": 1.87}}, "structure": {"cell": {"a": 7.168, "b": 7.198, "c": 7.751, "alpha": 62.6, "beta": 62.89, "gamma": 60.27}, "sites": [["Na", "1a", 0, 0, 0], ["Na", "1a", 0.4771, 0.4787, 0.5643], ["In", "1a", 0.1874, 0.1848, 0.4372], ["V", "1a", 0.6706, 0.6695, 0.9901], ["Br", "1a", 0.0389, 0.7427, 0.773], ["Br", "1a", 0.2928, 0.6145, 0.2271], ["Br", "1a", 0.4492, 0.0335, 0.7699], ["Br", "1a", 0.6176, 0.8604, 0.2278], ["Br", "1a", 0.7513, 0.4462, 0.7672], ["Br", "1a", 0.858, 0.2925, 0.229]], "relaxed_in": "r²SCAN+U+rVV10 (U = 1 eV on V)", "starting_structure": "a calculated one from the Alexandria database"}, "ground_state": {"method": "r²SCAN+U+rVV10", "program": "dft", "energy_above_hull_meV_per_atom": 125, "band_gap_eV": 0.47, "magnetic_order": "antiferromagnetic", "kind_of_order_is_decided_in_this_method": false}, "notes_on_the_results": {"notes": ["The remaining notes are on the crystal's structure and ground state.", "The crystal's structure is within 0.1 Å of space group R3.", "The crystal's relaxation began in space group R3 with 10 atoms in the primitive cell, and didn't keep that symmetry.", "The magnetic order is undecided, since the lowest states are too close to rank with confidence. The spins lie 7.2 Å or more apart and hardly couple, so they would be paramagnetic at all but the lowest temperatures.", "The gap depends on the order: in r²SCAN+U+rVV10 and on the same k-points, another state, with a net moment of 2.0 μB per formula unit, has a gap that is 0.06 eV narrower."]}, "run_times": {"this_property": ["HSE06 single point with band energies (20 atoms, 18 k-points, bands at 7 k-points, spin-polarised): 3.9 min on 32 vCPUs (Intel Xeon)."]}}